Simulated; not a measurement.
{"capacitor": "A film of wurtzite Al₀.₆₇Sc₀.₃₃N (0001), 8 cation planes thick, at the polar bulk's lattice, between Pt(111) electrodes, with Ta in place of the metal of the electrode's first plane at the top face", "model": "It's a periodic stack at 0 K, which starts as one domain with abrupt, coherent interfaces, though the search may move their outermost anions. One slab of the electrode joins the film's top to the next image's bottom, which shorts the capacitor. The cell's area is 27.6 Å², each plane has 3 of the film's cations, and the electrodes are strained onto it. The alloy is one ordered arrangement, with the same composition in every layer, and its rarer cations in zigzag chains of neighbours across the film, so its gap can differ from a random alloy's. Unless a change is named, the film starts stoichiometric, in whole bilayers. Polarisation is counted from the flat, layered form's, so it points to the metal-polar face.", "method": "Plane-wave PAW DFT in VASP 6.6.1 at 520 eV, with 6 irreducible k-points, Gaussian smearing of 0.15 eV and no spin. For each face the learned potential PET-MAD proposed structures, from a basin-hopping search of the registry and the outermost atoms' places, at one orientation of the electrode. Where it found several low ones, they were ranked by three DFT steps each, in a film of 6 cation planes whose middle was held as in the bulk. The whole stack's atoms and its third cell vector were then relaxed in r²SCAN+rVV10, with PET-MAD proposing the steps. Every other method is a single point on that structure. A barrier is the distance from the Fermi level to the film's band edge, extrapolated to its outermost cations along the straight line of the electrostatic potential at its middle's atoms, whose slope is the field. In a polar (001) fluorite that line is fitted with a tail from each face, which falls to 31% a plane, so its field is the one that the middle would have without the faces' distortions. r²SCAN+rVV10's edges are those of a crystal that repeats the film's middle, on a Γ-centred mesh and without spin–orbit coupling. Each other method's edges are those, moved by its difference from r²SCAN+rVV10 in the bulk. r²SCAN+rVV10, PBEsol, LDA and RPBE, whose gaps are too small, are each self-consistent in the whole stack, as is TASK, whose gap is wider. The values with HSE06's edges keep r²SCAN+rVV10's potential and Fermi level in the stack. The polarisation is the Berry phase of the crystal that repeats the middle, and the displacement field adds the electrons' response to the film's field, by PBEsol's optical permittivity. A layer's offset is null where it lacks a fifth or more of the bulk's anions. A contact is a pair within 1.2 times the sum of its covalent radii, and isn't a bond where anions lie between two metals.", "known_errors": "These ideal interfaces miss our marks against measured ones, which are rough, oxidised and full of defects. Our 52 barriers with HSE06's edges are a mean of 0.6 eV (28%) off, counting three that we couldn't calculate as wholly wrong, and their changes between electrodes 0.47 eV (94%), with 71% of signs right. In GaN the Fermi level always came out too near the valence band, by up to 1.2 eV. In our own tests, HSE06 in the whole stack differed from its edges alone by a mean of 0.15 eV, and by up to 0.7 (25%). An electrode twice as thick moved two stacks' barriers by up to 0.07 eV (3%), and Quantum ESPRESSO matched VASP's PBEsol barriers to a mean of 0.01 eV (under 1%). The barriers' changes on switching also miss our mark. Eight are a mean of 0.7 eV (130%) from measured ones, which is worse than guessing no change. SrRuO₃'s screening length on BaTiO₃ is 2.1 and 3.4 times two measured ones. An electrode twice as thick moved two stacks' changes by 0.05 eV (14 and 10%). The four built-in voltages that we checked against measurements were a mean of 1.3 V (about 190%) off, and two had the wrong sign. These energies have no measured values to be checked against. Faces of nearly the same energy can have very different barriers, and the search can miss a lower one. Between HfO₂, Hf₀.₅Zr₀.₅O₂ and ZrO₂ on one electrode, beyond the usual shift between those films, 30% of the barriers differed by over 0.25 eV (14% of their mean), and the worst by 2.5 eV, which can reverse the change on switching. So such a difference may come from the face that was found, and not from the film or electrode.", "numerical_checks": {"polarised_upwards": "The relaxation took 4 DFT points, and left a largest force of 0.021 eV/Å. A single point with spin ended with no moment over 0.05 µB. A finer k-mesh moves PBEsol's barriers by up to 0.009 eV (0.3% of its gap), and the voltage across the film from -0.055 to -0.053 V (by 4%).", "polarised_downwards": "The relaxation took 5 DFT points, and left a largest force of 0.013 eV/Å. A single point with spin ended with moments of up to 0.25 µB, on Pt, and an energy 0.013 eV a cell lower. A finer k-mesh moves PBEsol's barriers by up to 0.021 eV (0.7% of its gap), and the voltage across the film from -1.352 to -1.369 V (by 1%). Spin moves r²SCAN+rVV10's barriers by up to 0.007 eV (0.2% of its gap), and the voltage across the film from -1.468 to -1.467 V (by 0%)."}, "the_film's_bulk": {"lattice": "stress-free", "atoms_in_its_cell": 12, "that_cell's_r²SCAN+rVV10_edges_A": [5.636, 5.657, 4.96], "angles_deg": [90.0, 90.0, 119.9], "gaps_eV": {"r²SCAN+rVV10": 3.28, "PBEsol": 2.8, "LDA": 2.75, "RPBE": 2.94, "TASK": 3.93, "HSE06": 4.2}, "the_polar_phase's_r²SCAN+rVV10_polarisation_across_the_film_uC_per_cm2": 106.3, "its_PBEsol_optical_permittivity": 5.7}, "the_electrodes": {"crystal": "fcc Pt", "face": "Pt(111)", "r²SCAN+rVV10_bulk_a_b_c_A": [3.935, 3.935, 3.935], "principal_strains_to_fit_the_film_percent": [1.8, 1.3], "atomic_planes": 5, "atoms_in_its_first_plane": {"Pt": 4}}, "on_switching": {"about": "Each polarity has its own lowest interfaces, so these include any change in their bonding or registry, which a real electrode may not follow. The effective screening length is ε₀ times the barrier's change over the displacement field's, and is negative where that bonding outweighs the imperfect screening.", "the_bottom_electrode": {"electron_barrier_with_the_polarisation_pointing_away_less_towards_it_eV": {"r²SCAN+rVV10": -0.39, "PBEsol": -0.38, "LDA": -0.36, "RPBE": -0.38, "TASK": -0.4, "the_methods_agree_in_sign": "yes", "PBEsol_on_a_finer_k-mesh": -0.39, "r²SCAN+rVV10_with_spin": -0.4}, "r²SCAN+rVV10_effective_screening_length_A": -0.016}, "the_top_electrode": {"electron_barrier_with_the_polarisation_pointing_away_less_towards_it_eV": {"r²SCAN+rVV10": -1.02, "PBEsol": -0.92, "LDA": -0.89, "RPBE": -0.95, "TASK": -1.09, "the_methods_agree_in_sign": "yes", "PBEsol_on_a_finer_k-mesh": -0.93, "r²SCAN+rVV10_with_spin": -1.01}, "r²SCAN+rVV10_effective_screening_length_A": -0.04}, "built-in_voltage_as_the_top's_electron_barrier_less_the_bottom's_interpolated_to_no_displacement_field_V": {"r²SCAN+rVV10": -0.72, "PBEsol": -0.67, "LDA": -0.67, "RPBE": -0.66, "TASK": -0.86, "the_methods_agree_in_sign": "yes"}, "mean_of_the_two_electron_barriers_upwards_less_downwards_eV": {"r²SCAN+rVV10": 0.31, "PBEsol": 0.27, "LDA": 0.26, "RPBE": 0.28, "TASK": 0.35, "the_methods_agree_in_sign": "yes"}, "energy_polarised_upwards_less_downwards_J_per_m2": {"r²SCAN+rVV10": 2.34, "PBEsol": 2.4, "LDA": 2.46, "RPBE": 2.24, "the_methods_agree_in_sign": "yes", "PBEsol_on_a_finer_k-mesh": 2.42, "r²SCAN+rVV10_with_spin": 2.35}, "r²SCAN+rVV10_voltage_on_the_top_electrode_that_would_make_both_equally_stable_to_first_order_V": -1.04}, "what_the_change_does": {"about": "These are against the same capacitor with no change. The changed face was searched afresh, so they include any change in its reconstruction or registry, which can outweigh a small change's own effect.", "without_the_change": "It stays polar, with 102% of the bulk's polarisation across its middle.", "polarised_upwards": {"outcome": "It stays polar, with 100% of the bulk's polarisation across its middle.", "shift_of_the_top's_electron_barrier_eV": {"r²SCAN+rVV10": -0.4, "PBEsol": -0.37, "LDA": -0.38, "RPBE": -0.35, "TASK": -0.53, "the_methods_agree_in_sign": "yes"}}, "polarised_downwards": {"outcome": "It stays polar, with 107% of the bulk's polarisation across its middle.", "shift_of_the_top's_electron_barrier_eV": {"r²SCAN+rVV10": -1.07, "PBEsol": -0.96, "LDA": -0.96, "RPBE": -0.98, "TASK": -1.25, "the_methods_agree_in_sign": "yes"}}}, "polarised_upwards": {"outcome": "It stays polar, with 100% of the bulk's polarisation across its middle.", "between_the_outermost_cation_planes_A": 17.41, "barriers_at_the_bottom_and_top_eV": {"HSE06's edges on r²SCAN+rVV10's line-up": {"for_electrons": [2.21, 2.16], "for_holes": [1.99, 2.05]}, "r²SCAN+rVV10": {"for_electrons": [1.88, 1.82], "for_holes": [1.42, 1.48]}, "PBEsol": {"for_electrons": [1.56, 1.51], "for_holes": [1.24, 1.3]}, "LDA": {"for_electrons": [1.53, 1.45], "for_holes": [1.23, 1.31]}, "RPBE": {"for_electrons": [1.66, 1.63], "for_holes": [1.29, 1.32]}, "TASK": {"for_electrons": [2.36, 2.2], "for_holes": [1.58, 1.74]}, "PBEsol_on_a_finer_k-mesh": {"for_electrons": [1.56, 1.5], "for_holes": [1.25, 1.31]}}, "upward_field_in_the_film_MV_per_cm": {"r²SCAN+rVV10": -0.3, "PBEsol": -0.3, "LDA": -0.4, "RPBE": -0.2, "TASK": -0.9}, "r²SCAN+rVV10_in_the_middle": {"upward_polarisation_of_its_structure_at_no_field_uC_per_cm2": 106.1, "upward_displacement_field_uC_per_cm2": 105.9, "strain_across_the_film_percent": 0.0}, "r²SCAN+rVV10_cation_planes_from_the_bottom": {"height_A": [0.0, 2.51, 4.99, 7.47, 9.95, 12.43, 14.9, 17.41], "cations'_offset_above_their_layer's_anions_A": [0.43, 0.51, 0.5, 0.5, 0.5, 0.5, 0.5, 0.54], "that_offset_in_the_bulk_A": [0.5, 0.5, 0.5, 0.5, 0.5, 0.5, 0.5, 0.5], "states_at_the_Fermi_level_per_eV_and_cation": [0.021, 0.0032, 0.00035, 8.1e-05, 0.00025, 0.00091, 0.0081, 0.026], "cations'_mean_Bader_charge_e": [2.23, 2.23, 2.23, 2.23, 2.23, 2.23, 2.23, 2.04]}, "r²SCAN+rVV10_interfaces": {"bottom": {"outermost_cations_to_the_electrode's_first_plane_A": 2.57, "that_plane's_buckling_A": 0.41, "outermost_non-metals'_heights_beyond_those_cations_A": {"N": [0.31, 0.49, 0.5]}, "contacts_from_the_film_to_the_electrode": [{"pair": "N–Pt", "per_nm2": 10.9, "shortest_and_mean_A": [2.09, 2.12]}, {"pair": "Sc–Pt", "per_nm2": 14.5, "shortest_and_mean_A": [2.67, 3.31]}, {"pair": "Al–Pt", "per_nm2": 21.7, "shortest_and_mean_A": [3.01, 3.04]}], "Bader_charge_of_the_electrode's_nearer_half_e_per_nm2": 0.15, "outermost_non-metals'_mean_Bader_charges_e": {"N": -1.82}, "search": "PET-MAD relaxed 192 structures, and DFT tried 4. In J/m² over the chosen one they had 0.00, 0.01, 0.24, 0.23 in r²SCAN+rVV10, roughly, and 0.00, 0.07, 0.19, 0.21 on PET-MAD."}, "top": {"outermost_cations_to_the_electrode's_first_plane_A": 2.7, "that_plane's_buckling_A": 0.27, "outermost_non-metals'_heights_beyond_those_cations_A": {"N": [-0.56, -0.56, -0.5]}, "contacts_from_the_film_to_the_electrode": [{"pair": "Sc–Ta", "per_nm2": 25.3, "shortest_and_mean_A": [2.88, 3.73]}, {"pair": "Al–Ta", "per_nm2": 21.7, "shortest_and_mean_A": [3.06, 3.1]}], "Bader_charge_of_the_electrode's_nearer_half_e_per_nm2": -2.57, "outermost_non-metals'_mean_Bader_charges_e": {"N": -2.23}, "search": "Of 192 structures relaxed on PET-MAD, no other was distinct and low enough to try in DFT."}}, "r²SCAN+rVV10_structure": {"formula": "N24Sc8Al16Ta4Pt16", "cell_A": [[5.636, 0.0, 0.0], [-2.818, 4.905, 0.0], [0.552, 0.793, 31.756]], "atoms_x_y_z_A": "Pt 2.84 3.25 -4.87; Pt 4.14 0.82 -4.87; Pt 1.39 0.90 -4.84; Pt -0.03 3.31 -4.80; Pt 5.59 0.01 -2.83; Pt 4.28 2.33 -2.52; Pt 1.46 2.59 -2.51; Pt -0.22 4.90 -2.42; N 4.56 1.86 -0.50; N 1.75 3.07 -0.49; N 2.10 0.01 -0.31; Sc 5.58 0.01 -0.16; Al 0.00 3.24 0.08; Al 2.82 1.68 0.08; N 0.08 3.13 1.96; N 2.89 1.79 1.96; N 5.49 0.01 2.08; Sc 1.92 0.01 2.46; Al -0.96 1.68 2.53; Al 1.86 3.25 2.53; N 4.61 1.78 4.42; N 1.79 3.14 4.42; N 2.01 0.01 4.62; Sc 5.56 0.01 4.95; Al 0.01 3.23 5.01; Al 2.83 1.69 5.01; N 0.08 3.13 6.90; N 2.90 1.79 6.90; N 5.49 0.01 7.10; Sc 1.94 0.01 7.40; Al -0.96 1.69 7.50; Al 1.86 3.23 7.50; N 4.60 1.79 9.38; N 1.78 3.13 9.38; N 2.02 0.01 9.57; Sc 5.56 0.01 9.89; Al 0.01 3.23 9.98; Al 2.82 1.69 9.98; N 0.08 3.13 11.85; N 2.90 1.79 11.85; N 5.48 0.01 12.07; Sc 1.95 0.01 12.36; Al -0.96 1.70 12.46; Al 1.86 3.22 12.46; N 4.59 1.80 14.34; N 1.78 3.11 14.34; N 2.03 0.01 14.53; Sc 5.57 0.01 14.80; Al 0.01 3.23 14.95; Al 2.82 1.69 14.95; N 0.08 3.12 16.85; N 2.89 1.80 16.85; N 5.43 0.01 16.91; Sc 1.88 0.01 17.40; Al 1.86 3.26 17.41; Al 4.68 1.66 17.42; Ta 4.77 0.01 20.01; Ta 3.33 2.43 20.06; Ta 0.49 2.47 20.07; Ta 1.93 0.00 20.29; Pt 1.92 3.28 22.25; Pt 3.36 0.83 22.32; Pt -0.90 3.25 22.33; Pt 0.49 0.84 22.33; Pt 1.93 4.89 24.65; Pt 1.93 0.01 24.65; Pt 0.52 2.47 24.66; Pt 3.32 2.46 24.66"}}, "polarised_downwards": {"outcome": "It stays polar, with 107% of the bulk's polarisation across its middle.", "between_the_outermost_cation_planes_A": 17.52, "barriers_at_the_bottom_and_top_eV": {"HSE06's edges on r²SCAN+rVV10's line-up": {"for_electrons": [2.61, 1.14], "for_holes": [1.71, 3.18]}, "r²SCAN+rVV10": {"for_electrons": [2.27, 0.8], "for_holes": [1.14, 2.6]}, "PBEsol": {"for_electrons": [1.94, 0.59], "for_holes": [0.97, 2.33]}, "LDA": {"for_electrons": [1.89, 0.56], "for_holes": [0.98, 2.31]}, "RPBE": {"for_electrons": [2.04, 0.68], "for_holes": [1.02, 2.38]}, "TASK": {"for_electrons": [2.76, 1.11], "for_holes": [1.29, 2.94]}, "PBEsol_on_a_finer_k-mesh": {"for_electrons": [1.94, 0.57], "for_holes": [0.98, 2.35]}, "r²SCAN+rVV10_with_spin": {"for_electrons": [2.28, 0.81], "for_holes": [1.13, 2.6]}}, "upward_field_in_the_film_MV_per_cm": {"r²SCAN+rVV10": -8.4, "PBEsol": -7.7, "LDA": -7.6, "RPBE": -7.8, "TASK": -9.4}, "r²SCAN+rVV10_in_the_middle": {"upward_polarisation_of_its_structure_at_no_field_uC_per_cm2": -113.7, "upward_displacement_field_uC_per_cm2": -117.9, "strain_across_the_film_percent": 1.0}, "r²SCAN+rVV10_cation_planes_from_the_bottom": {"height_A": [0.0, 2.55, 5.05, 7.54, 10.05, 12.56, 15.05, 17.52], "cations'_offset_above_their_layer's_anions_A": [-0.6, -0.54, -0.54, -0.55, -0.55, -0.54, -0.53, -0.62], "that_offset_in_the_bulk_A": [-0.5, -0.5, -0.5, -0.5, -0.5, -0.5, -0.5, -0.5], "states_at_the_Fermi_level_per_eV_and_cation": [0.02, 0.0098, 0.00056, 0.00023, 6.8e-05, 0.00051, 0.0052, 0.041], "cations'_mean_Bader_charge_e": [2.18, 2.23, 2.22, 2.22, 2.22, 2.23, 2.23, 2.16]}, "r²SCAN+rVV10_interfaces": {"bottom": {"outermost_cations_to_the_electrode's_first_plane_A": 2.4, "that_plane's_buckling_A": 0.1, "outermost_non-metals'_heights_beyond_those_cations_A": {"N": [-0.65, -0.64, -0.5]}, "contacts_from_the_film_to_the_electrode": [{"pair": "Al–Pt", "per_nm2": 10.9, "shortest_and_mean_A": [2.5, 2.7]}, {"pair": "Sc–Pt", "per_nm2": 14.5, "shortest_and_mean_A": [2.7, 3.11]}], "Bader_charge_of_the_electrode's_nearer_half_e_per_nm2": -5.91, "outermost_non-metals'_mean_Bader_charges_e": {"N": -2.18}, "search": "PET-MAD relaxed 192 structures, and DFT tried 4. In J/m² over the chosen one they had 0.00, 0.02, 0.01, 0.26 in r²SCAN+rVV10, roughly, and 0.00, 0.01, 0.03, 0.30 on PET-MAD."}, "top": {"outermost_cations_to_the_electrode's_first_plane_A": 2.54, "that_plane's_buckling_A": 0.1, "outermost_non-metals'_heights_beyond_those_cations_A": {"N": [0.2, 0.81, 0.85]}, "contacts_from_the_film_to_the_electrode": [{"pair": "N–Ta", "per_nm2": 25.3, "shortest_and_mean_A": [2.27, 2.37]}, {"pair": "Al–Ta", "per_nm2": 14.5, "shortest_and_mean_A": [2.71, 2.91]}, {"pair": "Sc–Ta", "per_nm2": 14.5, "shortest_and_mean_A": [2.77, 3.25]}], "Bader_charge_of_the_electrode's_nearer_half_e_per_nm2": 5.37, "outermost_non-metals'_mean_Bader_charges_e": {"N": -2.1}, "search": "PET-MAD relaxed 192 structures, and DFT tried 2. In J/m² over the chosen one they had 0.00, 0.28 in r²SCAN+rVV10, roughly, and 0.00, 0.24 on PET-MAD."}}, "r²SCAN+rVV10_structure": {"formula": "N24Sc8Al16Pt16Ta4", "cell_A": [[5.636, 0.0, 0.0], [-2.818, 4.905, 0.0], [2.754, 1.01, 31.549]], "atoms_x_y_z_A": "Pt -1.74 3.88 -6.98; Pt 1.09 3.87 -6.97; Pt -0.33 1.42 -6.97; Pt 2.50 1.42 -6.95; Pt 1.08 0.61 -4.72; Pt -0.32 3.04 -4.72; Pt 2.51 3.06 -4.70; Pt 3.92 0.60 -4.69; Pt -0.33 4.68 -2.46; Pt 1.09 2.21 -2.40; Pt 2.51 4.66 -2.39; Pt 3.92 2.24 -2.36; Sc 0.81 4.89 -0.03; Al 3.70 3.20 0.00; Al 0.88 1.64 0.03; N -2.73 4.87 0.50; N -0.15 3.12 0.64; N 2.67 1.74 0.65; Al 2.74 1.65 2.52; Al -0.08 3.21 2.52; Sc 2.80 4.88 2.61; N 0.71 4.88 3.00; N 0.95 1.76 3.14; N 3.77 3.10 3.15; Al 0.88 1.66 5.01; Al 3.70 3.20 5.02; Sc 0.79 4.88 5.11; N -2.74 4.88 5.45; N 2.65 1.77 5.66; N -0.16 3.09 5.66; Al 2.73 1.67 7.53; Al -0.08 3.19 7.53; Sc 2.82 4.88 7.58; N 0.73 4.88 7.95; N 3.77 3.11 8.16; N 0.96 1.75 8.16; Al 3.70 3.21 10.03; Al 0.88 1.65 10.03; Sc 0.81 4.88 10.08; N -2.75 4.88 10.50; N 2.67 1.75 10.65; N -0.15 3.11 10.65; Al 2.73 1.64 12.51; Al -0.08 3.21 12.51; Sc 2.79 4.88 12.64; N 0.70 4.88 13.02; N 3.78 3.08 13.13; N 0.96 1.78 13.14; Al 3.69 3.19 14.99; Al 0.88 1.67 14.99; Sc 0.78 4.88 15.16; N -2.73 4.88 15.36; N -0.20 3.04 15.69; N 2.62 1.81 15.70; Sc -2.79 4.87 17.49; Al 2.79 1.62 17.54; Al -0.03 3.21 17.54; N 0.80 4.87 17.72; N 1.03 1.72 18.33; N -1.79 3.12 18.37; Ta 0.99 4.88 19.98; Ta -1.79 4.90 20.08; Ta -0.40 2.38 20.08; Ta 2.40 2.46 20.09; Pt 2.43 0.80 22.24; Pt -0.40 0.77 22.24; Pt 1.00 3.25 22.25; Pt -1.81 3.25 22.27"}}, "notes_on_the_results": {"doubts": ["With the film polarised upwards, the top electrode's plane 1, counted from the film, slid over the next by 1.6 Å, out of its crystal's stacking.", "With the film polarised downwards, the top electrode's plane 1, counted from the film, slid over the next by 1.6 Å, out of its crystal's stacking."]}, "run_times": ["r²SCAN+rVV10 relaxation of the film's bulk crystal in VASP (12 atoms): 1,844 s on 32 vCPUs (AMD EPYC).", "r²SCAN+rVV10, PBEsol, LDA, RPBE, TASK band edges of the film's bulk crystal in VASP (12 atoms): 82 s on 32 vCPUs (Intel Xeon).", "HSE06 band edges of the film's bulk crystal in VASP (12 atoms): 927 s on 32 vCPUs (AMD EPYC).", "r²SCAN+rVV10 Berry phases and PBEsol optical permittivity of the film's bulk crystal in VASP (12 atoms): 672 s on 32 vCPUs (AMD EPYC).", "r²SCAN+rVV10 relaxation of an electrode's bulk crystal in VASP (4 atoms): 309 s on 16 vCPUs (AMD EPYC).", "search for an interface's structure with the learned potential PET-MAD, 4 runs (44 atoms): 231 to 294 s each on 32 vCPUs (AMD EPYC, Intel Xeon).", "first relaxation of a capacitor with the learned potential PET-MAD, 12 runs (56 to 68 atoms): 11 to 23 s each on 8 vCPUs (AMD EPYC, Intel Xeon).", "r²SCAN+rVV10 relaxation of a capacitor in VASP, with steps from PET-MAD, 12 runs (56 to 68 atoms): 666 to 1,611 s each on 32 vCPUs (AMD EPYC, Intel Xeon).", "r²SCAN+rVV10 single point of a capacitor in VASP, with Bader charges by critic2, 3 runs (68 atoms): 293 to 491 s each on 32 vCPUs (AMD EPYC).", "PBEsol, LDA, RPBE single points of a capacitor in VASP, 3 runs (68 atoms): 394 to 572 s each on 32 vCPUs (AMD EPYC, Intel Xeon).", "PBEsol single point of a capacitor in VASP, 3 runs (68 atoms): 347 to 540 s each on 32 vCPUs (AMD EPYC, Intel Xeon).", "r²SCAN+rVV10 single point of a capacitor with spin in VASP, 3 runs (68 atoms): 1,008 to 1,299 s each on 32 vCPUs (AMD EPYC, Intel Xeon).", "TASK single point of a capacitor in VASP, 3 runs (68 atoms): 306 to 407 s each on 32 vCPUs (AMD EPYC, Intel Xeon).", "r²SCAN+rVV10 band edges and Berry phase of a crystal that repeats the film's middle in VASP, 3 runs (12 atoms): 87 to 134 s each on 32 vCPUs (AMD EPYC)."]}